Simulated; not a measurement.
{"property": "capture of carriers at a defect's level", "host": "β-Si₃N₄", "formula": "Si3N4", "space_group": "P6_3/m", "defect": "Se on a site of N", "symbol": "Se_N", "level": "(+2/+1)", "lies_on": "site 1 of N's 2 kinds (3 Si at a mean 1.73 Å in the crystal)", "method": "Every value is calculated by DFT, and not measured, in our plane-wave PAW DFT code. Each is under its method's name: the screened hybrid HSE06; DD-r²SCAN, which is r²SCAN with a share of 1/ε∞ = 0.248 of unscreened exact exchange; the middle-range hybrid HISS; or plain r²SCAN, whose gap is too narrow. The cell has 168 sites, on r²SCAN's lattice, with one mean-value k-point and smooth cutoffs centred on 480 eV (HSE06 and HISS) and 510 eV (DD-r²SCAN and r²SCAN). Each charge's start came from a search of many sites, shapes and spins in r²SCAN and HSE06. HSE06 relaxed those starts. To find two states that a downhill path joins, one charge's structure is then given the other charge and relaxed. Each method relaxed both states at those spins, and followed each along the line through the minima, with closed shells kept unpolarised. Lower electronic states were searched for at both minima's structures, and not at the other points. The points take a looser SCF tolerance than the default, which moved a test's energy by under 0.2 meV. Where the carrier leaves its orbital on the defect, the difference of the two curves is extended as a straight line. Levels have Kumagai and Oba's correction (Phys. Rev. B 89, 195205), and count from that method's own band edges. The ions beyond the cell are added, as a second vibration that a point charge displaces, to the relaxation energies, Huang–Rhys factors, light, barriers and cross-sections. Cross-sections follow Alkauskas, Yan and Van de Walle (Phys. Rev. B 90, 075202), on each method's anharmonic curves. All take HSE06's electron–phonon coupling with the bands within 26 meV of the edge, uncorrected for the cell's charge, and a point charge's Sommerfeld factor at HSE06's harmonic mean mass. That analysis is by our own code. There is no spin–orbit coupling, dispersion term, vibrational entropy or narrowing of the gap by vibrations.", "lab_check": {"result": "This kind missed most of the marks that were set before it was compared with measurements. Only its levels passed. The figures are HSE06's, mostly for Si, Ge and GaN, and no gate oxide or silicon nitride was checked.", "levels": "Passed in HSE06 and DD-r²SCAN, and missed in the other two. 55 of 57 were found, and missed by 0.13 eV on average (10% of the gap), and by up to 0.67. DD-r²SCAN's missed by 0.13, HISS's by 0.18 and r²SCAN's by 0.28. Differences within a host missed by 0.14 eV, which is 90% of their mean size, though those over 0.2 eV had the right sign in 93% of pairs. The only three in oxides (Ga₂O₃ and ZnO) were all about 0.4 eV too shallow (34 to 71% of their depth). HSE06's gaps of GaN and AlN are 8% too narrow, and the other hybrids' 5 to 16% too wide. Oxides' gaps may be further off.", "relaxation_energies": "Missed. 20 were too large by 0.17 eV on average (53% of the measured mean), as an offset and not a factor, and the other hybrids' were larger still. In GaN about 0.07 eV of that comes from how the measured ones are defined. Changes within a host were good to 28%, and those over 0.1 eV had the right sign in 96% of pairs. Ten phonon energies were 37% too low, largely as they leave out the ions beyond the cell.", "light": "Missed. All 16 energies were too low, by 0.45 eV on average (17%; DD-r²SCAN's missed by 12% and HISS's by 11%) and by up to 1.3 in ZnO, though changes over 0.2 eV within a host all had the right sign. Ten widths in GaN were within 11% on average, but their order was unreliable.", "cross_sections": "Missed badly. 30 of 44 got a value. The 16 that release under three times their relaxation energy were off by a median factor of 10, and by up to 10⁵. The other 14 were off by a median factor of about 6,000, and by up to 10¹⁰ or more, nearly all too low, as were all 7 at attractive centres.", "barriers": "Missed. The cross-sections' own had a value for only 11, which missed by 0.02 eV on average, or as much as their size. Of the 16 classical barriers on the curves, 8 were under 0.1 eV, and the rest were 0.12 to 2.3 eV. So a high barrier or a small cross-section here doesn't show that the real capture is slow."}, "known_error": "A random sample, of 69 levels of 25 defects, was repeated in HSE06 in a cell about twice as large, at one k-point. In gaps over 2 eV the levels moved by 0.3% of the gap on average, the relaxation energies by 1.5% of their mean and the barriers by 5% of theirs. In narrower gaps those were 1.3%, 7% and 27%, the last mostly in a few cases. Cross-sections typically moved under twofold, but at worst by over 10⁵ (in Ge). By the later, fuller set of those repeats, about one in nine distances between the minima, and one in seven Huang–Rhys factors, moved by 10% or more. Searching 26 crossings in all coordinates changed their barriers by about 20% of their mean, and lowered 5 by over 0.1 eV. In a small cell, VASP's HSE06 repeated 172 sums of the two relaxation energies to 0.3% of their mean in the wider gaps, and to 0.5% in the narrower. In one more it ended in another electronic state, and was 55% higher. A barrier that rests on an extended curve is rough. Searching 47 defects again, with three times the random moves, found a state that was over 0.1 eV lower at 5 of their 154 stable charges (3%), all in oxides.", "definitions": "Q is the mass-weighted distance along the straight line from the higher charge's minimum (x = 0) to the lower's (x = 1). A charge's relaxation energy is its energy at the other's structure above its own minimum. Its phonon energy is from the cell's curvature along Q about that minimum, and its Huang–Rhys factor counts the phonons in its relaxation. A barrier on the curves is the least classical energy at which the two states meet, with the carrier at its band's edge. Tunnelling or a crossing off the line can make a real activation energy far lower, and a repulsive centre's field adds to it. Marcus's is (released − λ)²/4λ, for the mean relaxation energy λ, where the two are within twofold. A capture is inverted if it releases more than the final charge's relaxation energy. Light's energies are vertical ones, between the level and that band's edge. They're given where they lie in the gap and both charges keep the carrier on the defect, and don't show that it glows. A width is at half height, for a Gaussian. It takes one vibration along the line for all those in the cell, and so is narrower than they would give wherever soft and stiff ones both take part. A cross-section is for direct capture by many phonons alone, into one final structure, and is the coefficient over √(3kT/m), with the density-of-states mass. It leaves out capture through excited or hydrogen-like states, other vibrations, Auger capture and light, so a real one can be far larger. The carrier is taken to be in its band, though many oxides trap holes by themselves. A host's atom between the sites, with an empty site beside it, has sometimes just swung aside by about 1 Å, with its bonds whole. A small v is a vacancy.", "notes_with_values_in_HSE06_unless_they_name_another_method": ["Some of these results are doubtful; see the notes after them."], "band_gap_eV": {"HSE06": 5.77, "DD-r²SCAN": 6.95, "HISS": 6.62, "r²SCAN": 4.99}, "level_above_valence_band_eV": {"HSE06": 0.34, "DD-r²SCAN": 0.8, "HISS": 0.66, "r²SCAN": -0.14}, "distance_between_the_minima_u½Å": {"HSE06": 1.21, "DD-r²SCAN": 1.23, "HISS": 1.24, "r²SCAN": 1.11}, "longest_move_of_an_atom_Å": {"HSE06": 0.16, "DD-r²SCAN": 0.16, "HISS": 0.16, "r²SCAN": 0.14}, "part_of_each_relaxation_energy_from_ions_beyond_the_cell_eV": 0.21, "states": [{"charge": 2, "net_spin_μB": 1, "structure_in_HSE06": "One Se lies on a 3-fold site of N, with 3 Si at 2.25 Å and 2 N at 2.74 to 2.75 Å.", "relaxation_is_a_rough_one_from_an_extended_curve_in": "r²SCAN", "relaxation_energy_eV": {"HSE06": 0.7, "DD-r²SCAN": 0.75, "HISS": 0.79, "r²SCAN": 0.55}, "phonon_energy_meV": {"HSE06": 55, "DD-r²SCAN": 56, "HISS": 57, "r²SCAN": 52}, "Huang_Rhys_factor": {"HSE06": 11.0, "DD-r²SCAN": 11.0, "HISS": 12.0, "r²SCAN": 8.2}}, {"charge": 1, "net_spin_μB": 0, "structure_in_HSE06": "One Se lies on a 3-fold site of N, with 3 Si at 2.18 Å.", "relaxation_energy_eV": {"HSE06": 0.83, "DD-r²SCAN": 0.87, "HISS": 0.9, "r²SCAN": 0.73}, "phonon_energy_meV": {"HSE06": 59, "DD-r²SCAN": 61, "HISS": 62, "r²SCAN": 60}, "Huang_Rhys_factor": {"HSE06": 12.0, "DD-r²SCAN": 13.0, "HISS": 13.0, "r²SCAN": 10.0}}], "electron_capture": {"reaction": "Se_N(+2) + e⁻ → Se_N(+1)", "centre": "attractive", "energy_released_eV": {"HSE06": 5.43, "DD-r²SCAN": 6.15, "HISS": 5.96, "r²SCAN": 5.13}, "barrier_on_the_curves_eV": {"HSE06": "over 2.5", "DD-r²SCAN": "over 2.5", "HISS": "over 2.5", "r²SCAN": "over 2.5"}, "Marcus's_barrier_eV": {"HSE06": "over 2.5", "DD-r²SCAN": "over 2.5", "HISS": "over 2.5", "r²SCAN": "over 2.5"}, "emitted_light_eV": {"HSE06": 4.6, "DD-r²SCAN": 5.28, "HISS": 5.06, "r²SCAN": 4.4}, "its_width_at_0_K_eV": {"HSE06": 0.61, "DD-r²SCAN": 0.63, "HISS": 0.64, "r²SCAN": 0.59}, "absorbed_light_that_frees_the_carrier_eV": {"DD-r²SCAN": 6.9}, "doubts_on_the_cross_section": "In HSE06 the capture releases over three times its relaxation energy, where one vibration gives far too little, and other routes usually take over. The coupling along the line is very weak, as it is where symmetry forbids it, so other vibrations, or a band just past the edge, may carry the capture. An attractive centre often captures much faster through its hydrogen-like states.", "direct_multiphonon_cross_section_at_300_K_cm²": {"HSE06": "under 1e-24", "DD-r²SCAN": "under 1e-24", "HISS": "under 1e-24", "r²SCAN": "under 1e-24"}, "in_HSE06": {"coupling_eV_per_u½Å": 0.0036, "coupling_taken_at": "Se_N(+1)", "Sommerfeld_factor_at_300_K": 29.0}}, "hole_capture": {"reaction": "Se_N(+1) + h⁺ → Se_N(+2)", "centre": "repulsive", "energy_released_eV": {"HSE06": 0.34, "DD-r²SCAN": 0.8, "HISS": 0.66, "r²SCAN": -0.14}, "barrier_on_the_curves_eV": {"HSE06": 0.05, "DD-r²SCAN": 0.0, "HISS": 0.01}, "Marcus's_barrier_eV": {"HSE06": 0.06, "DD-r²SCAN": 0.0, "HISS": 0.01, "r²SCAN": 0.24}, "absorbed_light_that_frees_the_carrier_eV": {"HSE06": 1.16, "DD-r²SCAN": 1.67, "HISS": 1.57, "r²SCAN": 0.59}, "direct_multiphonon_cross_section_at_300_K_cm²": {"HSE06": 6.6e-19, "DD-r²SCAN": 3.3e-18, "HISS": 2.7e-18, "r²SCAN": 2e-22}, "its_range_among_the_hybrids_in_decades": 0.7, "in_HSE06": {"coupling_eV_per_u½Å": 0.07, "coupling_taken_at": "Se_N(+2)", "Sommerfeld_factor_at_300_K": 0.00019, "coefficient_at_300_K_cm³_per_s": 7.6e-12, "cross_section_cm²": {"150 K": 4.6e-20, "450 K": 2.3e-18}, "its_activation_energy_near_300_K_eV": 0.09}}, "agreement_between_methods": {"the_level_lies": {"in the gap's lower half": "HSE06, DD-r²SCAN and HISS", "outside the gap": "r²SCAN"}, "the_lower_barrier_on_the_curves_is": {"the hole's": "HSE06, DD-r²SCAN, HISS and r²SCAN"}, "the_electron's_capture_is": {"inverted": "HSE06, DD-r²SCAN, HISS and r²SCAN"}, "the_hole's_capture_is": {"not inverted": "HSE06, HISS and r²SCAN", "inverted": "DD-r²SCAN"}, "range_of_λ_among_the_hybrids_as_percent_of_its_mean": 10}, "atoms_in_HSE06": {"orbital_that_takes_the_carrier": "By Löwdin's projections at x = 0.5 and one k-point, which can make like atoms differ, it has 50% on Se1 (mostly p), 16% on N1 (mostly p) and 15% on N2 (mostly p), and 2% on the half of the atoms that is furthest from the defect.", "bonds_and_near_distances_that_change_most_Å_from_+2_to_+1": ["Se1–N1 2.74 → 2.90", "Se1–N2 2.75 → 2.90", "Si2–Se1 2.248 → 2.181", "Si1–Se1 2.248 → 2.181", "Si3–Se1 2.248 → 2.181", "Si4–N1 1.778 → 1.747", "Si5–N1 1.778 → 1.747", "Si6–N1 1.778 → 1.747"], "columns": "atom | place at x = 0, in Å from the defect's middle | move to x = 1, in Å | moments at x = 0 and 1, in μB | Bader charges likewise", "nearest_atoms": ["Se1 | 0.00 0.00 0.00 | 0.00 0.00 0.00 | 0.47 0.00 | -1.02 -1.49", "Si1 | -1.82 1.31 -0.01 | 0.06 -0.03 0.00 | 0.01 0.00 | 3.12 3.12", "Si2 | 2.05 0.92 -0.01 | -0.06 -0.04 0.00 | 0.01 0.00 | 3.12 3.12", "Si3 | -0.23 -2.24 -0.01 | 0.00 0.07 0.00 | 0.01 0.00 | 3.12 3.12", "N1 | 0.00 0.00 2.74 | 0.00 0.00 0.16 | 0.17 0.00 | -2.26 -2.38", "N2 | 0.00 0.00 -2.75 | 0.00 0.00 -0.15 | 0.16 0.00 | -2.26 -2.38", "Si4 | -0.20 -1.76 2.89 | -0.01 0.03 0.02 | 0.01 0.00 | 3.18 3.19", "Si5 | -1.42 1.05 2.89 | 0.02 -0.01 0.02 | 0.01 0.00 | 3.18 3.18", "Si6 | 1.62 0.71 2.89 | -0.02 -0.02 0.02 | 0.01 0.00 | 3.18 3.18"]}, "curves_in_HSE06": {"columns": "x | Q in u½Å | the cell's energy in eV above its own minimum, of Se_N(+2) | of Se_N(+1). Brackets mark a point that the curve leaves out, as one charge's electrons are changing their state there or before it, and a dash one that wasn't obtained.", "points": ["-2.17 | -2.63 | 2.599 | 6.167", "-1.60 | -1.94 | 1.403 | 4.194", "-1.06 | -1.28 | 0.605 | 2.635", "-0.52 | -0.63 | 0.145 | 1.443", "0.00 | 0.00 | 0.000 | 0.622", "0.25 | 0.30 | 0.032 | 0.349", "0.50 | 0.61 | 0.127 | 0.155", "0.75 | 0.91 | 0.282 | 0.039", "1.00 | 1.21 | 0.490 | 0.000", "1.48 | 1.79 | (0.986) | 0.139", "1.99 | 2.41 | (1.553) | 0.599", "2.51 | 3.04 | – | 1.400", "3.06 | 3.70 | – | 2.601"]}, "host_crystal": {"primitive_cell_Å": ["0.0000 0.0000 -2.9061", "3.8027 -6.5865 0.0000", "-7.6055 0.0000 0.0000"], "supercell_matrix": [[0, 2, 1], [0, 1, -1], [-4, -1, 0]], "nearest_image_Å": 13.2, "means_over_directions_in_r²SCAN": {"optical_permittivity": 4.02, "static_permittivity": 7.75, "mean_longitudinal_optical_phonon_meV": 130}, "masses_of_one_band_and_valley_in_HSE06": {"electron": {"density_of_states": 0.71, "harmonic_mean": 0.47}, "hole": {"density_of_states": 1.0, "harmonic_mean": 0.96}}}, "notes_on_the_results": {"notes_with_values_in_HSE06_unless_they_name_another_method": ["This Se_N(+1) lies 0.19 eV above the lowest that was found at that charge, which lies on site 2 of N's 2 kinds (3 Si at a mean 1.74 Å in the crystal). The level between the two charges' lowest states, which needs a change of site, is at 0.15 eV from the valence band's edge.", "In r²SCAN the level lies outside the gap, so one of the two charges would give up its carrier to a band."]}, "run_times": ["HSE06 relaxation and search for lower electronic states in our DFT code, 3 runs (168 atoms): 17 to 25 s each on one H200.", "HSE06 relaxation and search for lower electronic states in our DFT code (168 atoms): 22 s on one H100.", "HSE06 in our DFT code: both charges' relaxations, the points of both curves, and the searches for lower electronic states (168 atoms): 147 s on one H200.", "HSE06 relaxation of the perfect supercell, and band edges in the primitive cell, in our DFT code (168 atoms): 27 s on one H200.", "HSE06 electron–phonon couplings with the band edges in our DFT code (168 atoms): 94 s on one H200.", "DD-r²SCAN in our DFT code: both charges' relaxations, the points of both curves, and the searches for lower electronic states (168 atoms): 185 s on one H200.", "DD-r²SCAN relaxation of the perfect supercell, and band edges in the primitive cell, in our DFT code (168 atoms): 17 s on one H200.", "HISS in our DFT code: both charges' relaxations, the points of both curves, and the searches for lower electronic states (168 atoms): 161 s on one H200.", "HISS relaxation of the perfect supercell, and band edges in the primitive cell, in our DFT code (168 atoms): 37 s on one H200.", "r²SCAN in our DFT code: both charges' relaxations, the points of both curves, and the searches for lower electronic states (168 atoms): 364 s on 32 vCPUs (AMD EPYC).", "r²SCAN relaxation of the perfect supercell, and band edges in the primitive cell, in our DFT code (168 atoms): 12 s on 32 vCPUs (AMD EPYC)."]}